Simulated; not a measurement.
{"formula": "La6Rh3Cu", "space_group": "P2_1/m", "property": "relaxed structure and formation energy", "method": {"name": "r²SCAN", "program": "dft", "known_error": "On alloys and other crystals with few anions or none in our tests, it missed measured formation enthalpies by 0.05 eV per atom and volumes by 1.5% on average. Its competing phases and elements may have used any of our builds. Put on one zero, their energies agreed within 0.13 meV per atom in nine of ten, but about one magnetic run in fifty ended in another state."}, "notes": ["A learned potential took the relaxation's first steps, and DFT finished it. No distortion of lower symmetry was looked for, except any that an order of spins or orbitals brings, so the crystal may be unstable against one.", "The hull is built from a list of measured and predicted phases of these elements, in the same method. Most of those were relaxed by a learned potential and then loosely by DFT, which in a few left the potential's cell as it was.", "In our tests the cohesive energies of 22 transition metals missed by 0.4 eV per atom on average, and a compound carries its elements' errors in proportion.", "The states at the Fermi level are averaged over about 0.1 eV.", "A label such as La1 counts that element's sites, in the structure's order.", "The formation energy is relative to double hcp La, fcc Rh and fcc Cu.", "Our list of phases has no other structure of this formula, so none was compared."], "values": {"formation_energy_eV_per_atom": -0.531, "energy_above_hull_meV_per_atom": 43, "cohesive_energy_eV_per_atom": 4.91, "band_gap_eV": 0.0, "states_at_fermi_level_per_eV_per_atom": 0.61, "unenhanced_sommerfeld_coefficient_mJ_per_K2_per_mol_of_atoms": 1.45, "density_g_per_cm3": 6.82, "volume_Å3_per_atom": 29.37, "magnetic_order": "none", "dimensions_of_bonding": 3, "is_polar": false, "nearest_neighbours_Å": {"La–Rh": 2.8, "La–Cu": 3.11}, "neighbours": {"La1": "2 Rh at 2.90 Å, 3 Cu (2 at 3.11 and 1 at 3.21 Å) and 8 La at 3.86 to 4.03 Å", "La2": "3 Rh (2 at 2.89 and 1 at 2.93 Å), 2 Cu at 3.25 Å and 6 La at 3.79 to 3.96 Å", "La3": "3 Rh at 2.91 Å, 2 Cu at 3.21 Å and 9 La at 3.79 to 4.19 Å", "La4": "4 Rh (2 at 2.86, 1 at 3.02 and 1 at 3.04 Å)", "La5": "3 Rh (2 at 2.80 and 1 at 2.92 Å) and 10 La at 3.85 to 4.19 Å", "La6": "3 Rh (2 at 2.83 and 1 at 2.85 Å) and 6 La at 3.75 to 3.86 Å", "Rh1, Rh2 and Rh3": "6 La at 2.80 to 3.04 Å [octahedron, angles 83 to 105°]", "Cu": "7 La (2 at 3.11, 3 at 3.21 and 2 at 3.25 Å)"}, "lowest_mixture_of_other_formulas": [{"formula": "La5Rh3", "space_group": "P-1", "share_of_atoms": 0.6, "formation_energy_eV_per_atom": -0.67, "structure_is_from": "Alexandria"}, {"formula": "La7Rh3", "space_group": "P6_3mc", "share_of_atoms": 0.25, "formation_energy_eV_per_atom": -0.572, "structure_is_from": "the Materials Project"}, {"formula": "LaCu2", "space_group": "P6/mmm", "share_of_atoms": 0.15, "formation_energy_eV_per_atom": -0.195, "structure_is_from": "the Materials Project"}], "energy_above_that_mixture_meV_per_atom": 43}, "structure": {"cell": {"a": 11.984, "b": 4.186, "c": 12.552, "beta": 111.11}, "sites": [["La", "2e", 0.0474, 0.25, 0.39], ["La", "2e", 0.2437, 0.25, 0.7755], ["La", "2e", 0.403, 0.25, 0.5642], ["La", "2e", 0.4383, 0.25, 0.103], ["La", "2e", 0.7443, 0.25, 0.7349], ["La", "2e", 0.9073, 0.25, 0.0608], ["Rh", "2e", 0.0009, 0.25, 0.7802], ["Rh", "2e", 0.4209, 0.25, 0.339], ["Rh", "2e", 0.6681, 0.25, 0.0563], ["Cu", "2e", 0.7998, 0.25, 0.4341]], "relaxed_in": "r²SCAN", "before_relaxation": {"source": "a calculated one from the Alexandria database", "space_group": "P2_1/m", "cell": {"a": 12.057, "b": 4.206, "c": 12.563, "beta": 111.16}, "sites": [["La", "2e", 0.0459, 0.25, 0.391], ["La", "2e", 0.2436, 0.25, 0.7748], ["La", "2e", 0.4031, 0.25, 0.5637], ["La", "2e", 0.4396, 0.25, 0.1053], ["La", "2e", 0.7464, 0.25, 0.7326], ["La", "2e", 0.905, 0.25, 0.0595], ["Rh", "2e", 0.0021, 0.25, 0.7794], ["Rh", "2e", 0.4213, 0.25, 0.3395], ["Rh", "2e", 0.667, 0.25, 0.0568], ["Cu", "2e", 0.7985, 0.25, 0.4329]]}}, "notes_on_the_results": {"notes": ["No lower state came from starting with parallel or opposed spins."]}, "run_times": {"relaxation_and_ground_state": ["The learned potential PET-MAD, first guess at the structure, which DFT may not use (20 atoms): 17 s on 4 vCPUs (AMD EPYC).", "r²SCAN single point (20 atoms, 18 k-points, spin-polarised): 2.2 min on 4 vCPUs (Intel Xeon).", "r²SCAN single point, 13 runs (20 atoms): from 15 s (60 k-points, light settings) to 71 s (60 k-points, spin-polarised, light settings) on 16 vCPUs, summing to 9.5 min.", "r²SCAN relaxation (20 atoms, 72 k-points, 6 steps): 41 s on 16 vCPUs (Intel Xeon).", "r²SCAN single point with band energies (20 atoms, 84 k-points, bands at 148 k-points): 2.1 min on 16 vCPUs (Intel Xeon).", "Together these used 3.5 vCPU-hours."]}}